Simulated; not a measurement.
{"formula": "LiClO4·H2O", "space_group": "C2/c", "property": "lattice thermal conductivity", "of": {"temperature_K": 300}, "method": {"name": "the phonons' Boltzmann equation with three-phonon, four-phonon and isotope scattering, and wave-like tunnelling between branches, on forces from r²SCAN", "program": "The DFT code, phono3py 4.13 and FourPhonon 1.3, with our own scripts for the force constants", "known_error": "In our tests near 300 K, some in PBEsol, crystals that were too anharmonic for this method or had imaginary modes came out at 0.3 to 4 times the measured value."}, "notes": ["The crystal is taken as perfectly ordered, and any mixing of its elements on one kind of site, as in a solid solution, would usually lower the conductivity, and greatly if their masses differ widely.", "An element's sites are numbered in the order in which the structure lists them.", "Wavevectors q are in the reciprocal axes of the conventional cell.", "The remaining notes are on the crystal's structure and ground state.", "The gap in r²SCAN is typically 20 to 30% too narrow, by our tests."], "caution": "Some of these results are doubtful; see the notes after them.", "structure": {"cell": {"a": 14.254, "b": 5.308, "c": 10.291, "beta": 111.58}, "sites": [["Li", "4c", 0.25, 0.25, 0], ["Li", "4e", 0, 0.5709, 0.25], ["H", "8f", 0.0986, 0.4515, 0.0168], ["H", "8f", 0.1409, 0.3573, 0.439], ["Cl", "8f", 0.1297, 0.0497, 0.2086], ["O", "8f", 0.0669, 0.1689, 0.6566], ["O", "8f", 0.0697, 0.2767, 0.163], ["O", "8f", 0.1214, 0.4675, 0.9391], ["O", "8f", 0.1707, 0.0454, 0.3604], ["O", "8f", 0.2106, 0.0504, 0.1563]], "relaxed_in": "r²SCAN", "starting_structure": "a calculated one from the Materials Project"}, "values": {"conductivity_W_per_m_K": null}, "ground_state": {"method": "r²SCAN", "program": "dft", "energy_above_hull_meV_per_atom": 34, "magnetic_order": "none"}, "notes_on_the_results": {"notes": ["The conductivity isn't settled, since the calculation gives its phonons a mean width of 50.8% of their frequencies, counting none as over 100%, which is too wide for the method, whose limit is 8%. That width may be the method's error, since the crystal has stiff bonds, with phonons up to 3703 cm⁻¹, and where such bonds swing, as in a molecular ion, this method can overstate four-phonon scattering. Without four-phonon scattering, whose calculated rates are unsure once they are so high, the mean width would be 5.5%. The fitted force constants give no imaginary phonon.", "The solution itself came to 1.43 W/(m K), as a mean over directions. That and the figures below may be far off, and count as no values. In our tests, crystals that were too anharmonic mostly came out at 0.4 to 0.9 times their measured conductivities, but CuI at 4 times. The force constants were fitted to the forces in 70 randomly displaced supercells, with Born charges found by perturbation theory with r²SCAN.", "By direction, the solution came to 1.32 W/(m K) along a, 1.70 along b and 1.56 along c, and its principal values are 0.87, 1.70 and 1.72. The lowest lies 26° from the normal to b and c.", "The heat capacity is 2.46 MJ/(m³ K). In displacements as large as classical thermal motion's, the cubic forces are 15% of the harmonic ones. The strongest bonds set that figure, which says little of a loosely held atom. Over all the modes, most of which carry little heat, the phonons' widths are on average 50.8% of their frequencies, and would be 5.5% without four-phonon scattering. Four-phonon collisions make 63% of the scattering of those that carry the heat.", "Half of the heat is carried by phonons below 41 cm⁻¹, and nine tenths below 130, in a spectrum that reaches 3703 and whose widest gap runs from 1625 to 3628. Half is carried by free paths of over 1.6 nm, in modes that hold 0.37% of the heat capacity. Half is carried by phonons that are faster than 2.4 km/s, and half by those that live longer than 0.84 ps. These medians follow whichever modes still carry the heat, so more scattering can raise them.", "By frequency, in steps of 50 cm⁻¹ from zero, the shares of the heat are 59, 26, 6, 2, 1 and 1%, with 5% above 300. By branch, counted from the lowest at each wavevector, the first 6 carry 20, 28, 19, 4, 2 and 4%, and the other 102 together 22%.", "These are the 8 modes with the largest shares of the heat on this mesh of 126 wavevectors, each with its number of equivalent wavevectors, its frequency, speed and lifetime, and their joint share: branch 3 at q = (1/3, 0, 0), ×2, 38 cm⁻¹, 4.2 km/s, 3.9 ps, 15.1%; branch 2 at q = (1/3, 0, 0), ×2, 23 cm⁻¹, 2.5 km/s, 5.1 ps, 6.8%; branch 2 at q = (0, 1/7, 0), ×2, 26 cm⁻¹, 2.9 km/s, 2.8 ps, 5.4%; branch 1 at q = (0, 1/7, 0), ×2, 23 cm⁻¹, 2.6 km/s, 2.5 ps, 4.2%; branch 1 at q = (1/3, 1/7, 0), ×4, 32 cm⁻¹, 2.5 km/s, 1.2 ps, 3.0%; branch 2 at q = (0, 1/7, 1/3), ×4, 43 cm⁻¹, 2.8 km/s, 0.84 ps, 3.0%; branch 1 at q = (1/3, 0, 0), ×2, 22 cm⁻¹, 2.6 km/s, 1.9 ps, 2.7%; branch 2 at q = (1/3, 0, −1/3), ×2, 32 cm⁻¹, 2.6 km/s, 1.3 ps, 2.7%. The modes nearest Γ also stand for the longer waves that the mesh misses, so their shares, and those of the lowest frequencies, depend on the mesh. The four-phonon rates are sampled at random, so the lifetime and share of a mode that is scattered mostly that way can be far off.", "It would be 35% higher without four-phonon scattering, the same with one isotope of each element, and the same by relaxation times, which treat every collision as resisting the flow. Tunnelling between modes gives 91% of it, or 1.3 W/(m K), which is left out of the shares of the heat above. In grains of 100 nm, whose walls scatter every phonon, it is 1.42 W/(m K), or 99% as much. That includes 1.3 W/(m K) of tunnelling, which was calculated again with the walls' scattering added to the modes' widths. Of the heat in those grains, tunnelling aside, half is carried below 42 cm⁻¹ and nine tenths below 138, and the lowest three branches carry 66%. With tunnelling, the conductivity within such a grain is 1.31 W/(m K) along a, 1.69 along b and 1.56 along c. Tunnelling isn't calculated again for the mean values without four-phonon scattering and with one isotope of each element, but is held at 1.3 W/(m K).", "By the fitted force constants, the lowest optical mode at Γ is 44 cm⁻¹, with 82% of its kinetic energy on O (48% on O1 and 23% on O2) and 17% on Cl; and the lowest mode of the waves that double the cell, at q = (0, 0, 1/2), is 35 cm⁻¹, with 68% of its kinetic energy on O (29% on O1 and 13% on O2) and 26% on Cl. Under 40 cm⁻¹ the fit can be off by tens of cm⁻¹, and can hide a weak instability. A mode can be low because its atoms are heavy, so these shares needn't show which atom is held most loosely.", "At 300 K its phonons are strongly damped. Heat then also shifts their frequencies, which is left out, and can change the value by a third or more. The widths and the four-phonon share may be too high, and the conductivity too low, since the crystal has stiff bonds, with phonons up to 3703 cm⁻¹, and where such bonds swing, as in a molecular ion, this method can overstate four-phonon scattering. Hydrogen's zero-point motion is large, and its effect on the force constants is left out. In our test, r²SCAN gave LiH 1.5 times its measured conductivity, and NaH 3 times a pressed pellet's.", "A separate calculation of its harmonic spectrum, by frozen waves, found no imaginary mode at its own wavevectors."]}, "run_times": {"this_property": ["Drawing of randomly displaced supercells: 6 s on 4 vCPUs (AMD EPYC).", "r²SCAN single point, 74 runs: from 7 s (108 atoms, 4 k-points) to 25 s (180 atoms, 6 k-points) on 16 vCPUs (AMD EPYC), summing to 17 min.", "r²SCAN DFPT permittivity and Born charges with their ground state (36 atoms, 30 k-points, further k-points of its own for the field's response): 19 s on 16 vCPUs (AMD EPYC).", "phono3py and FourPhonon, phonon Boltzmann transport with three-phonon scattering and randomly sampled four-phonon processes, after a fit of force constants to given forces (36 atoms, 126 three-phonon q-points): 13 min on 16 vCPUs (AMD EPYC).", "Together these used 8.0 vCPU-hours."]}}